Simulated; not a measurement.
{"formula": "LiScPdIn", "space_group": "F-43m", "property": "plasma frequency and Fermi velocity", "method": {"name": "r²SCAN", "program": "The DFT code and BoltzTraP2 26.3.1", "known_error": "In our tests on 28 metals, its plasma frequencies missed the measured ones by 13% in the median and were mostly too high, most of all in the magnets Fe and FeSn, at 1.7 and 2.6 times the measured."}, "notes": ["BoltzTraP2 interpolated the bands from 256 irreducible k-points. The sums over the Fermi surface are at 300 K, without spin–orbit coupling. The plasma frequency is Drude's, unscreened. All electrons are taken to have one mean free path λ, which isn't calculated. Correlations that make electrons heavier are left out."], "structure": {"cell": {"a": 6.535}, "sites": [["Li", "4a", 0, 0, 0], ["Sc", "4c", 0.25, 0.25, 0.25], ["Pd", "4b", 0.5, 0.5, 0.5], ["In", "4d", 0.75, 0.75, 0.75]], "relaxed_in": "r²SCAN", "starting_structure": "a calculated one from the Open Quantum Materials Database"}, "values": {"plasma_frequency_eV": 4.13, "rms_fermi_velocity_1e5_m_per_s": 3.99, "resistivity_times_mean_free_path_1e-16_ohm_m2": 12.2}, "ground_state": {"method": "r²SCAN", "program": "dft", "energy_above_hull_meV_per_atom": 0, "magnetic_order": "none"}, "notes_on_the_results": {"notes": ["On their own k-mesh, these sums have 0.72 states per eV and atom at the Fermi level."]}, "run_times": {"this_property": ["r²SCAN single point with band energies, 5 runs (4 atoms, 9×9×9 k-mesh): from 8 s (bands at 45 k-points) to 19 s (bands at 320 k-points) on 4 vCPUs (Intel Xeon), summing to 77 s.", "BoltzTraP2, band interpolation and Boltzmann transport, 3 runs (4 atoms, 3 bands): from 6 s (45 irreducible k-points) to 6 s (256 irreducible k-points) on 4 vCPUs (Intel Xeon), summing to 18 s.", "Together these used 6.3 vCPU-minutes."]}}